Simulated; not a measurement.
{"formula": "MgZn3O4", "space_group": "Cm", "property": "phonon spectrum", "method": {"name": "harmonic phonons by finite displacements in r²SCAN", "program": "The DFT code for the forces and phonopy 4.13 for the interpolation, with our own scripts for the force constants and sums", "known_error": "In our tests of r²SCAN on insulators without moments, the highest optical frequency at Γ, without any longitudinal shift, was typically 1.3% from the measured one (91 crystals) and the entropy at 298 K 1.2% (62), with nine in ten within about 6 and 4%, but one soft polar mode was 30% too low."}, "notes": ["The force constants are from frozen waves at 14 distinct wavevectors, on a superlattice that is at least 12 Å across.", "The LO–TO splitting is from Born charges and ε∞ found by perturbation theory with r²SCAN.", "The optical frequencies at Γ are without the shift of the longitudinal modes.", "The sums over the modes are given whether or not the crystal survives to each temperature, and leave out anharmonicity and thermal expansion.", "An instability between the calculated wavevectors could be missed, as could a weak one to a uniform strain.", "The Debye temperature is that of a Debye spectrum with the same mean frequency, and can lie far from the usual one, which rests on the sound waves.", "The dispersion's lines are in the reciprocal axes of the conventional cell, and run from Γ up to the wave that doubles the primitive cell. A point with * is interpolated, which is least sure for the lowest branches, and can make a real mode imaginary. At ζ = 0 the longitudinal modes have their shift for that direction.", "Wavevectors q are in the reciprocal axes of the conventional cell.", "The remaining notes are on the crystal's structure and ground state.", "The gap of an oxide of Zn, Cd, In or tetravalent Sn in r²SCAN is often half the real one."], "structure": {"cell": {"a": 11.784, "b": 3.25, "c": 5.609, "beta": 118.43}, "sites": [["Mg", "2a", 0, 0, 0], ["Zn", "2a", 0.2474, 0, 0.9094], ["Zn", "2a", 0.4985, 0, 0.495], ["Zn", "2a", 0.7481, 0, 0.4147], ["O", "2a", 0.0565, 0, 0.7219], ["O", "2a", 0.3064, 0, 0.3042], ["O", "2a", 0.5571, 0, 0.2204], ["O", "2a", 0.8096, 0, 0.8084]], "relaxed_in": "r²SCAN", "starting_structure": "a calculated one from the Materials Project"}, "values": {"has_imaginary_modes": false, "highest_frequency_cm-1": 632, "optical_frequencies_at_gamma_cm-1": [102, 106, 118, 121, 125, 170, 261, 323, 337, 388, 405, 409, 434, 442, 452, 501, 510, 542, 549, 552, 553], "highest_longitudinal_frequency_at_gamma_cm-1": 632, "frequencies_at_zone_boundary_cm-1": {"q = (1, 0, 0)": [73, 74, 81, 86, 100, 137, 175, 177, 183, 232, 279, 324, 408, 409, 420, 439, 459, 481, 506, 544, 547, 553, 558, 606], "q = (1, 0, 1/2)": [80, 82, 88, 95, 117, 160, 167, 167, 184, 227, 280, 308, 402, 416, 432, 444, 458, 487, 499, 539, 550, 552, 568, 619], "q = (0, 0, 1/2)": [81, 81, 90, 92, 117, 165, 167, 167, 183, 220, 289, 307, 403, 416, 432, 444, 449, 479, 507, 538, 550, 552, 565, 626], "q = (1/2, 1/2, 1/2)": [94, 114, 118, 120, 137, 148, 166, 202, 245, 303, 311, 386, 430, 439, 450, 458, 472, 501, 509, 525, 548, 550, 554, 557], "q = (1/2, 1/2, 0)": [103, 118, 138, 144, 148, 173, 175, 216, 239, 289, 296, 379, 418, 451, 464, 475, 481, 509, 512, 514, 531, 535, 565, 568]}, "dispersion_cm-1": {"(ζ, 0, 0)": {"ζ = 0": [0, 0, 0, 102, 106, 118, 121, 125, 169, 261, 328, 337, 405, 409, 434, 442, 452, 470, 508, 542, 548, 552, 552, 611], "ζ = 1/4*": [23, 23, 54, 100, 104, 116, 116, 143, 170, 257, 323, 336, 406, 408, 432, 441, 453, 472, 508, 543, 548, 552, 553, 611], "ζ = 1/2": [44, 44, 95, 100, 102, 110, 124, 166, 172, 248, 309, 332, 407, 408, 427, 439, 456, 476, 507, 545, 547, 553, 554, 609], "ζ = 3/4*": [63, 63, 88, 93, 103, 130, 152, 174, 184, 237, 290, 326, 408, 408, 422, 439, 458, 480, 506, 545, 547, 553, 556, 607], "ζ = 1": [73, 74, 81, 86, 100, 137, 175, 177, 183, 232, 279, 324, 408, 409, 420, 439, 459, 481, 506, 544, 547, 553, 558, 606]}, "(0, ζ, 0)": {"ζ = 0": [0, 0, 0, 102, 106, 118, 121, 125, 170, 261, 323, 337, 388, 409, 432, 442, 452, 501, 505, 510, 542, 549, 553, 632], "ζ = 1/4*": [72, 78, 108, 111, 135, 149, 159, 164, 246, 271, 311, 333, 395, 426, 436, 477, 491, 498, 508, 524, 530, 538, 540, 617], "ζ = 1/2": [107, 111, 136, 140, 151, 170, 191, 215, 233, 288, 296, 379, 423, 439, 472, 478, 481, 505, 512, 514, 524, 545, 561, 570], "ζ = 3/4*": [106, 117, 122, 128, 148, 151, 177, 194, 226, 268, 283, 318, 427, 439, 443, 458, 479, 492, 503, 533, 533, 537, 572, 595], "ζ = 1": [73, 74, 81, 86, 100, 137, 175, 177, 183, 232, 279, 324, 408, 409, 420, 439, 459, 481, 506, 544, 547, 553, 558, 606]}, "(0, 0, ζ)": {"ζ = 0": [0, 0, 0, 102, 106, 118, 122, 125, 169, 261, 324, 341, 396, 405, 434, 440, 452, 467, 501, 542, 549, 552, 552, 625], "ζ = 1/8*": [19, 23, 54, 102, 111, 117, 121, 135, 169, 257, 321, 337, 397, 407, 434, 442, 451, 468, 501, 541, 551, 552, 553, 625], "ζ = 1/4*": [43, 46, 104, 105, 109, 113, 140, 153, 169, 245, 313, 325, 400, 411, 433, 445, 448, 470, 503, 540, 551, 552, 559, 624], "ζ = 3/8*": [66, 67, 100, 101, 114, 146, 159, 167, 173, 229, 299, 311, 402, 415, 432, 446, 448, 476, 505, 538, 550, 552, 563, 625], "ζ = 1/2": [81, 81, 90, 92, 117, 165, 167, 167, 183, 220, 289, 307, 403, 416, 432, 444, 449, 479, 507, 538, 550, 552, 565, 626]}}, "density_of_states": {"bin_width_cm-1": 40, "percent_of_modes": [0, 2, 11, 12, 7, 4, 2, 7, 2, 2, 9, 11, 10, 13, 4, 2]}, "mean_frequency_cm-1": 340, "mean_frequency_by_element_cm-1": {"Mg": 359, "Zn": 185, "O": 451}, "debye_temperature_of_the_mean_frequency_K": 652, "widest_gap_cm-1": 0, "zero_point_energy_meV_per_atom": 63.2, "vibrational_free_energy_meV_per_atom": {"50 K": 63, "100 K": 61, "200 K": 52, "298 K": 35, "600 K": -54, "1000 K": -228}, "vibrational_entropy_J_per_K_mol_atoms": {"50 K": 1.4, "100 K": 5.2, "200 K": 13.2, "298 K": 20.2, "600 K": 35.4, "1000 K": 47.6}, "isochoric_heat_capacity_J_per_K_mol_atoms": {"50 K": 3.3, "100 K": 8.1, "200 K": 15.4, "298 K": 19.5, "600 K": 23.3, "1000 K": 24.3}, "isochoric_specific_heat_at_298_K_J_per_g_K": 0.547, "mean_on_site_force_constant_N_per_m": {"Mg": 218, "Zn": 177, "O": 206}, "rms_displacement_along_one_axis_at_298_K_Å": {"Mg": 0.081, "Zn": 0.085, "O": 0.083}, "rms_displacement_along_one_axis_at_0_K_Å": {"Mg": 0.05, "Zn": 0.043, "O": 0.054}, "rms_displacement_by_axis_at_298_K_Å": {"Mg": {"a": 0.085, "b": 0.078, "c": 0.08}, "Zn": {"a": 0.087, "b": 0.085, "c": 0.084}, "O": {"a": 0.085, "b": 0.082, "c": 0.082}}}, "ground_state": {"method": "r²SCAN", "program": "dft", "energy_above_hull_meV_per_atom": 25, "magnetic_order": "none"}, "notes_on_the_results": {"notes": ["The zone's boundary is listed only where a wave doubles the cell. The softest mode there has 84% of its kinetic energy on Zn and 16% on O, and moves the atoms mostly along c. Zn moves furthest.", "The spectrum has no gap wider than 6 cm⁻¹."]}, "run_times": {"this_property": ["r²SCAN single point, 33 runs (8 atoms, 256 k-points): 13 to 24 s each on 4 vCPUs (AMD EPYC), summing to 9.3 min.", "r²SCAN single point, 250 runs: from 7 s (16 atoms, 128 k-points) to 36 s (32 atoms, 64 k-points) on 16 vCPUs, summing to 81 min.", "r²SCAN DFPT permittivity and Born charges with their ground state (8 atoms, 160 k-points, further k-points of its own for the field's response): 32 s on 16 vCPUs (AMD EPYC).", "phonopy, phonon spectrum and thermal properties from given force constants (8 atoms): 4 s on 4 vCPUs (AMD EPYC).", "phonopy, phonon density of states from given force constants (8 atoms): 4 s on 4 vCPUs (AMD EPYC).", "phonopy, phonon dispersion from given force constants (8 atoms): 2 s on 4 vCPUs (AMD EPYC).", "Together these used 22 vCPU-hours."]}}